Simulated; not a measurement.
{"material": "amorphous Ge₂₃As₁₈Sb₁₈Se₄₁", "nominal_atomic_percent": {"As": 18.0, "Ge": 23.0, "Sb": 18.0, "Se": 41.0}, "how_its_cells_were_made": "A learned potential (a NEP) cooled 6 melts of about 100 atoms (starting temperature 1200 K) at 0.7 K/ps, under 0.3 GPa, and another, PET-MAD, annealed them. VASP, in r²SCAN+rVV10 without spin, then relaxed each glass's atoms and volume at 0 K. The melts were cooled under a load, which was chosen to bring six trial glasses near their measured densities. So fast a quench leaves more disorder than a real glass has, and the composition may really crystallise or unmix.", "cell": "Number 1 of 6. One cell's values scatter about the glass's.", "atoms_in_the_cell": {"As": 18, "Ge": 23, "Sb": 18, "Se": 41}, "structure": {"method": "A learned potential's quench, last relaxed in r²SCAN+rVV10 by our DFT code.", "cubic_cell_side_angstrom": 14.13, "positions_angstrom": {"As": [[2.31, 8.11, 2.5], [13.36, 6.34, 3.24], [10.24, 9.18, 11.45], [9.63, 7.09, 8.53], [3.95, 12.75, 12.57], [5.79, 1.77, 12.57], [8.4, 5.99, 10.3], [10.77, 4.06, 10.67], [12.51, 2.31, 1.63], [6.1, 0.45, 10.49], [11.69, 1.45, 7.9], [8.34, 7.74, 12.1], [3.7, 13.93, 10.37], [7.2, 0.32, 13.98], [6.48, 12.77, 12.28], [6.24, 6.57, 9.14], [7.34, 10.42, 9.27], [6.89, 3.85, 11.92]], "Ge": [[8.31, 10.26, 2.67], [11.69, 3.91, 8.35], [5.11, 4.82, 10.47], [8.89, 2.84, 2.14], [6.56, 8.55, 10.53], [7.98, 1.35, 6.41], [12.74, 11.6, 4.92], [12.51, 1.07, 5.57], [13.92, 5.04, 8.43], [0.35, 0.68, 13.77], [0.78, 12.43, 2.22], [12.85, 3.34, 11.8], [2.6, 9.0, 7.19], [12.56, 4.0, 3.41], [6.62, 10.54, 13.91], [11.52, 0.7, 3.24], [3.78, 0.77, 13.68], [10.53, 11.01, 7.75], [12.47, 0.82, 12.08], [9.34, 1.09, 13.0], [8.88, 11.3, 11.05], [13.36, 6.55, 0.46], [11.62, 8.07, 9.62]], "Sb": [[4.21, 14.04, 6.82], [0.13, 9.58, 1.96], [5.7, 7.24, 3.1], [9.98, 1.54, 10.44], [5.77, 4.17, 6.92], [6.72, 5.31, 0.04], [1.7, 5.42, 2.8], [11.34, 9.28, 13.98], [8.56, 9.24, 7.24], [9.73, 5.01, 6.84], [9.71, 7.03, 3.53], [0.12, 1.0, 8.65], [0.12, 6.58, 5.88], [4.38, 11.83, 8.77], [3.76, 5.46, 0.04], [4.58, 9.83, 3.95], [5.54, 13.38, 2.83], [2.35, 8.36, 10.69]], "Se": [[9.11, 0.61, 2.94], [0.88, 12.47, 13.92], [6.61, 3.53, 2.0], [1.94, 10.63, 8.87], [3.81, 1.04, 1.85], [4.21, 3.25, 8.88], [6.94, 11.04, 4.43], [0.96, 9.1, 5.5], [11.18, 7.08, 5.7], [0.51, 3.26, 10.11], [7.45, 6.73, 4.95], [2.5, 5.55, 5.27], [0.0, 4.58, 13.46], [3.11, 5.53, 11.61], [3.63, 12.85, 4.57], [7.82, 3.26, 8.29], [6.69, 13.5, 7.33], [10.14, 3.99, 3.9], [4.84, 9.2, 6.51], [2.1, 2.03, 12.71], [10.96, 6.71, 0.06], [13.36, 6.67, 10.32], [7.42, 8.34, 1.47], [13.73, 3.15, 5.29], [10.63, 12.45, 5.88], [0.59, 1.46, 1.99], [10.19, 12.57, 9.5], [10.34, 9.6, 3.58], [11.06, 13.66, 13.58], [4.59, 9.35, 11.62], [5.96, 2.22, 5.21], [2.72, 7.02, 8.5], [12.22, 12.61, 2.63], [8.61, 11.65, 0.78], [4.76, 11.42, 1.24], [13.93, 8.97, 13.47], [0.05, 13.51, 5.76], [13.83, 13.56, 10.62], [3.48, 8.03, 0.36], [12.56, 9.77, 8.27], [9.76, 3.25, 14.11]]}}, "density": {"method": "The volume that VASP's r²SCAN+rVV10 gave after the learned potential's quench.", "known_error": "It was about 4% under the measured density in 32 chalcogenide glasses and films.", "g_per_cm3": 4.97}, "thermal_conductivity": {"method": "Calculated by the harmonic theory of Allen and Feldman, in r²SCAN+rVV10 without spin, by our plane-wave PAW DFT code. That relaxed the cell's atoms again at its volume, to 0.003 eV/Å, and found its force constants by perturbation theory, at 300 eV and Γ. They were interpolated to 4×4×4 wavevectors, with the long-ranged forces of the Born charges. A mode's diffusivity sums its couplings to the others by the heat flux, and we gave that sum's delta function a Gaussian's standard deviation of 0.39 meV, which is four spacings of the lower half of the modes. The modes have Bose–Einstein statistics, and the structure is frozen at every temperature. Anharmonicity, the long free paths of sound waves, any electrons' heat and a film's interfaces are left out.", "known_error": "It usually reads low, and it failed its check on changes. For about 35 chalcogenide glasses and films at room temperature, it gave a median of about 0.75 of the measured value, and 0.6 to 1.15 for eight in ten. Most bulk selenides read about 0.7, as did Ge₂Sb₂Te₅, the best-measured film, while one laboratory's films and two Te-rich glasses mostly read high. It followed the changes among bulk Ge–Ga–Se glasses, but among like tellurides it did worse than assuming none. Other temperatures are unchecked, and many such glasses soften or crystallise below 600 K.", "at_300_k_w_per_m_k": 0.169, "along_x_y_and_z_at_300_k_w_per_m_k": [0.14, 0.17, 0.196], "by_temperature_w_per_m_k": {"100 K": 0.152, "150 K": 0.162, "200 K": 0.166, "250 K": 0.168, "300 K": 0.169, "400 K": 0.17, "500 K": 0.17, "600 K": 0.171}}, "dielectric_response": {"method": "Perturbation theory in r²SCAN+rVV10 by our DFT code, on one shifted k-point, with the ions' part from the harmonic modes at Γ. One soft mode can dominate that part in a cell.", "known_error": "These weren't checked against measurements, and defect levels in a quenched cell's gap can inflate them. In 99 chalcogenide cells the electronic constant was a median 6% above that of a method in VASP, and the static one 9%. In this cell, the program warned that the k-points may be too few for this response.", "electronic_dielectric_constant": 13.5, "static_dielectric_constant": 24.4, "mean_born_charges_e": {"As": -0.19, "Ge": 2.16, "Sb": 1.95, "Se": -1.99}}, "run_times": ["r²SCAN+rVV10 relaxation, perturbation theory with a field and Allen–Feldman sums in our DFT code (100 atoms): 977 s on 16 vCPUs (AMD EPYC)."]}